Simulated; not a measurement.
{"film": "Ir", "face": "Ir(111)", "precursor": "Ir(CH2CHCH2)(CO)3", "co_reactants": ["HI", "H2"], "about": "A calculated cycle of thermal atomic layer deposition (ALD), in growth on one face of the film itself, so it says nothing of nucleation on another material. Its values are calculated, and use a measurement only where they say so. The precursor and the process may never have been tried, and volatility wasn't calculated. * marks an adsorbed species, (g) a gas and (s) a solid. Formulas show which atoms are joined, and no multiple bonds.", "caveat": "In rev-vdW-DF2's tests of this slab with Cl, CO and an adatom, a finer k-mesh than the energies' moved an energy of adsorption by up to 0.02 eV (1.0%), a wider cell (where the site was the same) by 0.05 eV (2.3%), and more held layers by 0.06 eV (2.9%), where the percentages are of those energies' mean size.", "series": ["Thermal ALD on Ir(111) with HI and then H2, in which the metal's precursor changes", "Thermal ALD on Ir(111) from Ir(CH2CHCH2)(CO)3, in which the co-reactant changes", "Thermal ALD from Ir(CH2CHCH2)(CO)3 and HI and then H2, in which the film or its face changes"], "method": {"slab": "The slab was cut from the crystal at rev-vdW-DF2's lattice (a = 3.859 Å), and is 11.1 Å thick, with its lowest 67% of atoms held.", "dft": "Plane-wave PAW DFT in our DFT code. Each adsorbed fragment and each step was calculated alone on a slab about 11 to 14 Å wide. Learned potentials proposed poses and paths, and rev-vdW-DF2 gave the structures and the adsorbates' harmonic vibrations. r²SCAN+rVV10, optB88-vdW and RPBE are single points on those. optB88-vdW is close kin to rev-vdW-DF2, so their agreement shows little. RPBE has no dispersion, and can leave a molecule unbound on those structures, which acts as a false barrier to its landing, so its kinetics means little for bulky precursors.", "network": "The steps were listed by rule: the loss of each ligand, the scissions of small fragments, chosen transfers of H and of ligands, and the ways to volatile products. A step outside that list may be faster. A metal complex or silane that any of our cycles doses is taken only in the pose in which it lands, even where a step makes it on the face. Some have a form that is lower by 0.2 to about 2 eV, so such a step can be far too slow. A larger ligand breaks down only by the one or two routes that a rough search with the learned potential PET-MAD found easiest, and takes H in one order. That choice matters: for one Ru precursor, adding other cycles' carbon fragments cut the growth 7 to 600 times, and the precursor's own deposition thousands of times.", "rates": "Harmonic transition-state theory, on the adsorbates' own modes less a saddle's lowest, with those under 50 cm⁻¹ raised to that, and ideal gases with their full entropy. There's no tunnelling, and equivalent paths count once. Diffusion and a molecule's landing in its adsorbed state are assumed to have no barrier. An atom joins or leaves a solid, with no barrier, as a bare adatom. On a flat face a lone one usually lies well above the solid, so the last ligand may leave more easily at a real step or island. A metal atom can also do so with one of the face's O, as at a kink, and in a further run with one halogen. Either can give etching, which may or may not be real. Where DFT's layers of a compound film's own elements, or of Al or Zn, gather into islands, atoms also pass straight between those and the solids, which can speed etching as well as growth, though a step's values are a lone adatom's. Other atoms first have to leave theirs.", "simulation": "Our own mean-field rate equations, with 15 sites a nm² and nothing fitted to measurements, ran from the clean face for up to 100 cycles. Residues can go on building up for thousands, so even a growth that isn't marked as still changing may later fall, or stop. By-products never return, one with a metal, Si or B but no C or H leaves no faster than its vapour pressure in that functional allows (where it isn't also a reactant, and the calculated solids and 100 Pa of O2 can make it up; RPBE's is often many powers of ten above the others', and can give false etching), and the face keeps its structure. In a cycle, residues stay on top and block the face, and a solid that their chemical potentials favour is only noted. The precursor was also run by itself, on the steps that all its cycles on this face share, and once more with its metal's carbides, nitrides, oxides and phosphides free to grow and one atomic layer of the film within reach. Any carbon of its own can also become graphite, with no barrier, in a third such run, and in no other. In those three its own O, and its N except on a nitride, are crowded as its other fragments are. No other solid has a surface of its own, so the model can miss the growth of an oxide that ends a real window. The cycles ended sooner only where they repeated exactly, or were very slow to integrate. Any others are marked as still changing if their deposit varied by over 5% plus 0.005 atoms a nm² in the last 30, unless they swing. A swing's mean can depend on the time steps. Bare foreign adatoms that are under 1e-20 a site name no solid, unless the face also holds islands of them, or bare carbon chains.", "crowding": "A fragment's binding weakens as in DFT's layers of it, or of one with the same two or more atoms other than H, and steeply beyond the densest, which a small cell can make too sharp for a large ligand. Any other, and NH3, is raised by the layer's spreading pressure times its van der Waals footprint, and if it's volatile by at most its binding. Any attraction in DFT's layers is left out, unless single atoms gather into islands. A gas with a calculated vapour pressure counts as volatile above 1e-4 Pa, a sharp switch that can itself start or stop the growth. Only this cycle's own layers lend their curves, so another cycle on this face may crowd the same fragment differently. A molecule that may lie on top of the layer takes almost no room, so one that evaporates slowly can pile up past a layer. A metal complex's saddle is raised as its reactants are, and any other by the mean of its two sides. There are no hydrogen bonds between unlike species, so NH3 and H2O are hindered too much. In 5678 of our rev-vdW-DF2 calculations of a fragment or a saddle in a layer of another, made after this rule was chosen, the mean rise was 0.52 eV, and 0.80 eV by this rule, whose mean error was 0.50 eV (77% of the rises' mean size). 40% of those layers were of O, CO, Cl or F, and 75% on pure metals. A full layer can jam, since a step's products need their whole size in it, which can give a false lack of growth. Growth can be very sensitive to those sizes: making one residue 7% smaller cut one cycle's a hundredfold, and giving fragments that differ only in H their own sizes, in place of one, moved some onsets by over 200 K, in several functionals alike. The model also assumes that H crowds only H, that bare metal atoms crowd only each other, that a co-reactant's own O, N, halogen, Si, B, Al or Zn species crowd only each other (but for O beside a halide or oxide precursor), and that all the rest crowd each other. In DFT's layers those groups do crowd each other. The assumption stands in for a real layer's defects and for reactions on top of it, so the groups' amounts can add up to more than a real face holds. One further run has a single group. Where a layer was calculated in two cells, and its lone fragment binds more strongly in the wider one than in the narrower, that gain is left out, as is any smaller repulsion."}, "checks_against_measurements": ["This model missed our pass mark against published processes (70% of each outcome right, and temperatures within 50 K, better than guessing their median and 75% in order). So did an earlier version, whose cases guided its changes. It ran at its own doses, on flat faces, and is fitted to no case, but wasn't built blind to any. Growth counted, self-limited or not, at any temperature that the paper tried, unless one foreign solid stayed favoured. The figures are rev-vdW-DF2's. Its new cases are too few for a pass. Of 6 processes that grew the metal, it grew it in 3, but all of those are just old cases with one more dose. In 6 that grew an oxide or a nitride, it grew no metal, but nothing else either. For 7 precursors, its temperatures of decomposition were a mean 219 K from the published ones (42% of the absolute temperature; +162 K with its sign), or 120 K (23%; +40 K) if their carbon can become graphite, against 85 K for guessing their median. Many of the published ones are only upper bounds, and one is disputed. On the old cases, which are no test of the changes, it grew the metal in 19 of the 24 that did (RPBE in 4, and rev-vdW-DF2 in 2 if every adsorbate crowds every other), and wrongly in 3 of the 11 that didn't. It was off by 78 K (16%; +58 K) in 18 lowest reported temperatures of growth, against 47 K for guessing, and by 267 K (50%; +255 K) in 8 of decomposition, or 126 K (24%; +37 K) with graphite, against 86 K. Temperatures outside 50 to 650 °C count as those ends, and without graphite 9 of the 15 precursors didn't decompose below 650 °C. Most of the processes that grew the metal burn the ligands of Ru, Rh or Ir, and none confirms the model's growth from a chloride, or of a silicide or an aluminide.", "Against the tabulated enthalpies of 26 whole reactions of 12 precursors (halides, carbonyls and RuO₄), for each molecule of precursor, the mean absolute error was 1.57 eV (47% of the mean size) in rev-vdW-DF2, 1.59 (47%) in r²SCAN+rVV10, 1.94 (57%) in optB88-vdW and 1.76 (52%) in RPBE. Every one was too far uphill in every method, so the methods' spread doesn't show this error. VASP repeated three of them in all but RPBE, and was a further 0.05 to 0.36 eV uphill (2% to 13% of the error). In rev-vdW-DF2, 93 differences between them of over 0.3 eV (5.1 on average) were 15% off, and 95% had the right sign. So rev-vdW-DF2 missed our pass mark (0.5 eV and 15%). For 3 that burn two precursors' ligands, the mean absolute error was 5.53 eV (8.9% of the mean size) in rev-vdW-DF2, 4.46 (7.1%) in r²SCAN+rVV10, 5.67 (9.1%) in optB88-vdW and 4.88 (7.8%) in RPBE. So rev-vdW-DF2 missed our pass mark (the same).", "Against 15 barriers of small molecules on Ru, Rh, Ir and NiAl, derived from measurements (three are those of functionals that match molecular beams, one of them RPBE), the mean absolute error was 0.41 eV (46% of the mean size) in rev-vdW-DF2, 0.50 (55%) in r²SCAN+rVV10, 0.35 (39%) in optB88-vdW and 0.16 (18%) in RPBE. On average rev-vdW-DF2 put the 7 from the gas 0.56 eV (77%) too low, the 5 splittings on the surface 0.29 eV (31%) too low and the 3 recombinations 0.28 eV (22%) too high. In rev-vdW-DF2, 29 differences between them of over 0.2 eV (0.87 on average) were 58% off, and 86% had the right sign. So rev-vdW-DF2 missed our pass mark (0.2 eV and 25%, with differences under 50% off and 85% right in sign). RPBE met it. Trends between faces are barely tested. No measured case had a halogen, a precursor or a large ligand, or was on Mo or a silicide.", "Against 9 binding energies of H, O and small molecules on Ru, Rh and Ir, derived from measurements, the mean absolute error was 0.33 eV (29% of the mean size) in rev-vdW-DF2, 0.49 (43%) in r²SCAN+rVV10, 0.33 (29%) in optB88-vdW and 0.29 (25%) in RPBE. In rev-vdW-DF2, all of them were too strong. RPBE's error is mostly that of NH₃ and two alkanes, which it binds too weakly or not at all. So rev-vdW-DF2 missed our pass mark (0.2 eV and 25%, with differences under 50% off and 85% right in sign). Trends between faces are barely tested. No measured case had a halogen, a precursor or a large ligand, or was on Mo or a compound."], "this_network": {"fragments": 59, "steps": {"with a saddle": 86, "with an estimated top": 1, "dropped, since a fragment of theirs falls apart by itself": 3}, "layers": 12}, "how_steps_are_given": "All are for the bare face, and count from reactants that lie apart, so crowding changes them. A rate is the constant times each reactant's coverage, and a landing's is for one site at its dose's pressure. The lists of fastest steps rank only scissions, chosen transfers and desorption, and not additions or most other reverse steps, which may be faster.", "cycle": {"simulation": "rev-vdW-DF2's at 225 °C", "outcome": "self-limited growth, with solid C favoured", "its last cycle's balance for each Ir atom, to two figures, without traces but with side reactions, which an endless supply of gas can make huge": "Ir(CH2CHCH2)(CO)3(g) + 20000 HI(g) → Ir(s) + 0.35 CH2CCH2(g) + 0.23 C2H4(g) + 0.32 C2H2(g) + 3 CO(g) + 9800 H2(g) + 9800 I2(g) + 0.85 CH4(g)", "doubt": "On a real face they may stay, or react in another way.", "route": "One closed route along that cycle's net flows, for one unit of Ir. Others run beside it, so its net reaction needn't be the balance. On balance this route takes up no HI.", "net": {"reaction": "Ir(CH2CHCH2)(CO)3(g) + 7/2 H2(g) → Ir(s) + 3 CO(g) + 3 CH4(g)", "electronic energy, and free energy at 200, 300 and 400 °C with each gas at 1 bar, in eV": {"rev-vdW-DF2": [-1.45, -2.26, -2.5, -2.72], "r²SCAN+rVV10": [-1.68, -2.49, -2.73, -2.95], "optB88-vdW": [-1.49, -2.3, -2.54, -2.76], "RPBE": [-1.77, -2.58, -2.82, -3.04]}, "by_other_methods": {"about": "Enthalpy at 298 K, partly from measurement. The gases and the solid's free atoms are in each method, in Gaussians, with rev-vdW-DF2's vibrations. The atoms condense by their elements' measured enthalpies of sublimation (CRC Handbook, 2000), and a compound forms from its elements in rev-vdW-DF2. It has no spin–orbit coupling, whose lowering of a heavy atom would put deposition further downhill. No rate or simulation uses it. Against the tabulated enthalpies of 12 reductions of gaseous halides and oxides by H₂, the mean absolute error was 0.46 eV (20% of the mean size) in ωB97M-V, 0.55 (23%) in ωB97M(2) and 0.35 (15%) in CCSD(T). So ωB97M-V missed our pass mark (0.5 eV and 15%). On the 26 reactions by which the slabs' methods were checked, the mean absolute error was 0.72 eV (21% of the mean size) in ωB97M-V, 0.85 (25%) in ωB97M(2) and 0.32 (9.4%) in CCSD(T). On the 3 that burn ligands, the mean absolute error was 1.68 eV (2.7% of the mean size) in ωB97M-V, 1.68 (2.7%) in ωB97M(2) and 0.32 (2.1%) in CCSD(T) (on the 1 that gave a value). No scored case had Rh or Ir.", "enthalpy_at_25_°C_eV": {"CCSD(T)": -1.79, "ωB97M-V": -2.12, "ωB97M(2)": -1.24}}}, "doses": [{"dose": "Ir(CH2CHCH2)(CO)3", "sum": "Ir(CH2CHCH2)(CO)3(g) → Ir(s) + CHCHC* + 3 CO(g) + 3/2 H2(g)", "steps": [{"step": "Ir(CH2CHCH2)(CO)3(g) → Ir(CH2CHCH2)(CO)3*", "rev-vdW-DF2": [-3.91, 0.0, 3.7, 3.6, 3.6], "r²SCAN+rVV10": [-4.57, 0.0, 3.7, 3.6, 3.6], "optB88-vdW": [-3.78, 0.0, 3.7, 3.6, 3.6], "RPBE": [-1.8, 0.0, 3.7, 3.6, 3.6]}, {"step": "Ir(CH2CHCH2)(CO)3* → Ir(CH2CHCH)(CO)3* + H*", "rev-vdW-DF2": [0.03, 0.66, 7.8, 8.8, 9.5], "r²SCAN+rVV10": [-0.03, 0.59, 8.5, 9.4, 10.0], "optB88-vdW": [0.04, 0.77, 6.6, 7.8, 8.6], "RPBE": [0.11, 0.83, 6.0, 7.2, 8.2], "bonds_at_the_saddle": "C–H 1.47 Å", "log10_prefactor": 14.5}, {"step": "Ir(CH2CHCH)(CO)3* → Ir(CO)3* + CH2CHCH*", "rev-vdW-DF2": [-0.57, 0.0, 13.0, 13.1, 13.1], "r²SCAN+rVV10": [-0.59, 0.0, 13.0, 13.1, 13.1], "optB88-vdW": [-0.56, 0.04, 12.9, 12.9, 12.9], "RPBE": [-0.81, 0.0, 13.0, 13.1, 13.1], "bonds_at_the_saddle": "Ir–C 2.36 Å", "log10_prefactor": 13.1}, {"step": "Ir(CO)3* → Ir(CO)2* + CO*", "rev-vdW-DF2": [-0.28, 0.08, 12.1, 12.2, 12.3], "r²SCAN+rVV10": [-0.33, 0.08, 12.0, 12.2, 12.3], "optB88-vdW": [-0.31, 0.05, 12.4, 12.5, 12.6], "RPBE": [-0.39, 0.05, 12.4, 12.5, 12.6], "bonds_at_the_saddle": "Ir–C 2.45 Å", "log10_prefactor": 12.9}, {"step": "Ir(CO)2* → Ir(CO)* + CO*", "rev-vdW-DF2": [-0.04, 0.29, 9.3, 9.8, 10.2], "r²SCAN+rVV10": [-0.11, 0.22, 10.0, 10.4, 10.7], "optB88-vdW": [-0.03, 0.3, 9.2, 9.7, 10.1], "RPBE": [0.04, 0.43, 7.8, 8.6, 9.2], "bonds_at_the_saddle": "Ir–C 2.98 Å", "log10_prefactor": 12.4}, {"step": "CH2CHCH* → CH2CHC* + H*", "rev-vdW-DF2": [-0.2, 0.31, 10.7, 11.1, 11.4], "r²SCAN+rVV10": [-0.25, 0.27, 11.2, 11.5, 11.8], "optB88-vdW": [-0.16, 0.38, 10.0, 10.6, 11.0], "RPBE": [-0.17, 0.35, 10.4, 10.9, 11.2], "bonds_at_the_saddle": "C–H 1.50 Å", "log10_prefactor": 13.9}, {"step": "CH2CHC* → CHCHC* + H*", "rev-vdW-DF2": [0.11, 0.71, 6.8, 7.9, 8.7], "r²SCAN+rVV10": [0.0, 0.63, 7.6, 8.6, 9.3], "optB88-vdW": [0.18, 0.81, 5.6, 7.0, 7.9], "RPBE": [0.2, 0.8, 5.8, 7.1, 8.0], "bonds_at_the_saddle": "C–H 1.46 Å", "log10_prefactor": 14.1}, {"step": "Ir(CO)* → Ir* + CO*", "rev-vdW-DF2": [0.11, 0.48, 7.4, 8.2, 8.8], "r²SCAN+rVV10": [0.08, 0.45, 7.6, 8.4, 9.0], "optB88-vdW": [0.12, 0.52, 6.9, 7.9, 8.5], "RPBE": [0.26, 0.73, 4.7, 6.0, 7.0], "bonds_at_the_saddle": "Ir–C 2.27 Å", "log10_prefactor": 12.4}, {"step": "CO* → CO(g)", "times": "3", "rev-vdW-DF2": [2.18, 2.18, -6.5, -2.7, 0.0], "r²SCAN+rVV10": [2.43, 2.43, -9.2, -4.8, -1.8], "optB88-vdW": [2.13, 2.13, -6.0, -2.3, 0.4], "RPBE": [1.8, 1.8, -2.5, 0.7, 2.9], "log10_prefactor": 16.5}, {"step": "2 H* → H2*", "times": "3/2", "rev-vdW-DF2": [0.96, 1.01, 4.0, 6.0, 7.3], "r²SCAN+rVV10": [1.18, 1.19, 2.2, 4.4, 6.0], "optB88-vdW": [0.88, 0.95, 4.7, 6.5, 7.8], "RPBE": [0.77, 0.93, 4.9, 6.7, 7.9], "bonds_at_the_saddle": "H–H 0.76 Å", "log10_prefactor": 14.9}, {"step": "H2* → H2(g)", "times": "3/2", "rev-vdW-DF2": [0.05, 0.05, 11.1, 11.0, 11.0], "r²SCAN+rVV10": [0.06, 0.06, 11.0, 10.9, 10.9], "optB88-vdW": [0.06, 0.06, 11.0, 10.9, 10.9], "RPBE": [-0.02, 0.0, 11.8, 11.6, 11.5], "log10_prefactor": 11.4}, {"step": "Ir* → Ir(s)", "reaction_energy_eV": {"rev-vdW-DF2": -1.83, "r²SCAN+rVV10": -1.93, "optB88-vdW": -1.73, "RPBE": -1.72}}]}, {"dose": "HI", "sum": "CHCHC* + HI(g) → 3 CH* + I*", "steps": [{"step": "HI(g) → HI*", "rev-vdW-DF2": [-0.71, 0.0, 4.9, 4.8, 4.8], "r²SCAN+rVV10": [-0.86, 0.0, 4.9, 4.8, 4.8], "optB88-vdW": [-0.7, 0.0, 4.9, 4.8, 4.8], "RPBE": [-0.08, 0.0, 3.7, 3.7, 3.8]}, {"step": "HI* → H* + I*, with no saddle by assumption", "note": "Many starts of HI* fell apart as they relaxed on the learned potential PET-MAD, so the simulation lets it split and rejoin with no saddle, beside any path that has one. DFT didn't test that.", "reaction_energy_eV": {"rev-vdW-DF2": -1.79, "r²SCAN+rVV10": -2.01, "optB88-vdW": -1.71, "RPBE": -1.63}}, {"step": "CHCHC* + H* → CH2CHC*", "rev-vdW-DF2": [-0.11, 0.59, 6.6, 7.7, 8.4], "r²SCAN+rVV10": [0.0, 0.63, 6.2, 7.4, 8.2], "optB88-vdW": [-0.18, 0.63, 6.2, 7.3, 8.2], "RPBE": [-0.2, 0.6, 6.5, 7.6, 8.4], "bonds_at_the_saddle": "C–H 1.46 Å", "log10_prefactor": 12.9}, {"step": "CH2CHC* + H* → CH2CHCH*", "rev-vdW-DF2": [0.2, 0.51, 7.6, 8.5, 9.2], "r²SCAN+rVV10": [0.25, 0.52, 7.5, 8.5, 9.1], "optB88-vdW": [0.16, 0.54, 7.3, 8.3, 9.0], "RPBE": [0.17, 0.51, 7.6, 8.5, 9.2], "bonds_at_the_saddle": "C–H 1.50 Å", "log10_prefactor": 13.0}, {"step": "CH2CHCH* + H* → CH2CHCH2*", "rev-vdW-DF2": [0.1, 0.58, 6.6, 7.7, 8.5], "r²SCAN+rVV10": [0.18, 0.61, 6.3, 7.4, 8.2], "optB88-vdW": [0.02, 0.6, 6.3, 7.5, 8.3], "RPBE": [0.01, 0.58, 6.6, 7.7, 8.4], "bonds_at_the_saddle": "C–H 1.47 Å", "log10_prefactor": 12.8}, {"step": "CH2CHCH2* → CH2CCH2* + H*", "rev-vdW-DF2": [-0.05, 0.4, 9.6, 10.1, 10.5], "r²SCAN+rVV10": [-0.11, 0.35, 10.1, 10.6, 10.9], "optB88-vdW": [0.02, 0.51, 8.5, 9.2, 9.7], "RPBE": [0.02, 0.49, 8.7, 9.4, 9.8], "bonds_at_the_saddle": "C–H 1.49 Å", "log10_prefactor": 13.6}, {"step": "CH2CCH2* → CH2CCH* + H*", "rev-vdW-DF2": [-0.16, 0.41, 9.6, 10.2, 10.6], "r²SCAN+rVV10": [-0.2, 0.37, 10.0, 10.5, 10.8], "optB88-vdW": [-0.1, 0.5, 8.6, 9.3, 9.8], "RPBE": [-0.1, 0.47, 8.9, 9.6, 10.1], "bonds_at_the_saddle": "C–H 1.45 Å", "log10_prefactor": 13.7}, {"step": "CH2CCH* → CH2C* + CH*", "rev-vdW-DF2": [-0.63, 0.81, 4.8, 6.3, 7.3], "r²SCAN+rVV10": [-0.77, 0.75, 5.4, 6.8, 7.7], "optB88-vdW": [-0.58, 0.85, 4.3, 5.9, 7.0], "RPBE": [-0.63, 0.81, 4.8, 6.3, 7.3], "bonds_at_the_saddle": "C–C 2.22 Å", "log10_prefactor": 13.4}, {"step": "CH2C* + H* → CH2CH*", "rev-vdW-DF2": [0.45, 0.62, 6.2, 7.3, 8.1], "r²SCAN+rVV10": [0.6, 0.64, 5.5, 6.8, 7.7], "optB88-vdW": [0.39, 0.65, 6.0, 7.1, 8.0], "RPBE": [0.42, 0.62, 6.3, 7.4, 8.2], "bonds_at_the_saddle": "C–H 1.39 Å", "log10_prefactor": 12.8}, {"step": "CH2CH* → C2H2* + H*", "rev-vdW-DF2": [-0.35, 0.32, 10.6, 11.1, 11.4], "r²SCAN+rVV10": [-0.48, 0.21, 11.8, 12.0, 12.2], "optB88-vdW": [-0.29, 0.42, 9.5, 10.2, 10.6], "RPBE": [-0.29, 0.38, 10.0, 10.5, 10.9], "bonds_at_the_saddle": "C–H 1.37 Å", "log10_prefactor": 13.8}, {"step": "C2H2* → 2 CH*", "rev-vdW-DF2": [-0.63, 0.63, 6.7, 7.7, 8.5], "r²SCAN+rVV10": [-0.71, 0.61, 6.9, 7.9, 8.7], "optB88-vdW": [-0.56, 0.67, 6.2, 7.4, 8.2], "RPBE": [-0.58, 0.66, 6.4, 7.5, 8.3], "bonds_at_the_saddle": "C–C 2.33 Å", "log10_prefactor": 13.3}]}, {"dose": "H2", "sum": "5 H2(g) + 3 CH* + I* → 3 CH4(g) + HI(g)", "steps": [{"step": "H2(g) → H2*", "times": "5", "rev-vdW-DF2": [-0.05, 0.0, 5.8, 5.7, 5.7], "r²SCAN+rVV10": [-0.06, 0.0, 5.8, 5.7, 5.7], "optB88-vdW": [-0.06, 0.0, 5.8, 5.7, 5.7], "RPBE": [0.02, 0.02, 5.8, 5.7, 5.7]}, {"step": "H2* → 2 H*", "times": "5", "rev-vdW-DF2": [-0.96, 0.06, 10.7, 10.8, 10.9], "r²SCAN+rVV10": [-1.18, 0.0, 11.3, 11.3, 11.3], "optB88-vdW": [-0.88, 0.07, 10.6, 10.7, 10.8], "RPBE": [-0.77, 0.16, 9.6, 9.9, 10.1], "bonds_at_the_saddle": "H–H 0.76 Å", "log10_prefactor": 11.3}, {"step": "CH* + H* → CH2*", "times": "3", "rev-vdW-DF2": [0.74, 0.82, 3.5, 5.1, 6.3], "r²SCAN+rVV10": [0.85, 0.91, 2.5, 4.3, 5.6], "optB88-vdW": [0.67, 0.78, 3.9, 5.5, 6.5], "RPBE": [0.67, 0.77, 4.0, 5.5, 6.6], "bonds_at_the_saddle": "C–H 1.13 Å", "log10_prefactor": 12.3}, {"step": "CH2* + H* → CH3*", "times": "3", "rev-vdW-DF2": [0.09, 0.4, 8.4, 9.2, 9.7], "r²SCAN+rVV10": [0.17, 0.41, 8.4, 9.1, 9.7], "optB88-vdW": [0.0, 0.43, 8.1, 8.9, 9.5], "RPBE": [-0.06, 0.39, 8.6, 9.3, 9.8], "bonds_at_the_saddle": "C–H 1.51 Å", "log10_prefactor": 12.7}, {"step": "CH3* + H* → CH4*", "times": "3", "rev-vdW-DF2": [0.13, 0.71, 5.5, 6.8, 7.7], "r²SCAN+rVV10": [0.25, 0.75, 5.1, 6.5, 7.4], "optB88-vdW": [0.08, 0.77, 4.9, 6.3, 7.3], "RPBE": [-0.22, 0.69, 5.7, 7.0, 7.9], "bonds_at_the_saddle": "C–H 1.51 Å", "log10_prefactor": 13.0}, {"step": "CH4* → CH4(g)", "times": "3", "rev-vdW-DF2": [0.14, 0.14, 11.4, 11.5, 11.5], "r²SCAN+rVV10": [0.19, 0.19, 10.9, 11.0, 11.1], "optB88-vdW": [0.18, 0.18, 11.0, 11.1, 11.2], "RPBE": [-0.09, 0.0, 13.0, 13.1, 13.1], "log10_prefactor": 12.7}, {"step": "H* + I* → HI*, with no saddle by assumption", "note": "Many starts of HI* fell apart as they relaxed on the learned potential PET-MAD, so the simulation lets it split and rejoin with no saddle, beside any path that has one. DFT didn't test that.", "reaction_energy_eV": {"rev-vdW-DF2": 1.79, "r²SCAN+rVV10": 2.01, "optB88-vdW": 1.71, "RPBE": 1.63}}, {"step": "HI* → HI(g)", "rev-vdW-DF2": [0.71, 0.71, 7.5, 8.7, 9.5], "r²SCAN+rVV10": [0.86, 0.86, 5.9, 7.3, 8.3], "optB88-vdW": [0.7, 0.7, 7.6, 8.8, 9.5], "RPBE": [0.08, 0.08, 13.0, 13.1, 13.1], "log10_prefactor": 14.9}]}]}, "competing_reactions": {"fastest_steps_of_each_reactant_and_ligand": {"Ir(CH2CHCH2)(CO)3*": [{"step": "Ir(CH2CHCH2)(CO)3* → Ir(CH2CHCH2)(CO)2* + CO*", "rev-vdW-DF2": [-0.74, 0.07, 12.3, 12.5, 12.6], "r²SCAN+rVV10": [-0.82, 0.09, 12.2, 12.3, 12.4], "optB88-vdW": [-0.81, 0.05, 12.5, 12.6, 12.7], "RPBE": [-1.06, 0.0, 13.0, 13.1, 13.1], "bonds_at_the_saddle": "Ir–O 2.81 Å", "log10_prefactor": 13.1}, {"step": "Ir(CH2CHCH2)(CO)3* → Ir(CH2CCH2)(CO)3* + H*", "rev-vdW-DF2": [-0.28, 0.44, 10.2, 10.7, 11.2], "r²SCAN+rVV10": [-0.32, 0.4, 10.6, 11.1, 11.5], "optB88-vdW": [-0.25, 0.51, 9.4, 10.1, 10.6], "RPBE": [-0.18, 0.52, 9.3, 10.0, 10.6], "bonds_at_the_saddle": "C–H 1.44 Å", "log10_prefactor": 14.6}, {"step": "Ir(CH2CHCH2)(CO)3* → Ir(CH2CHCH)(CO)3* + H*", "values": "as above"}, {"step": "Ir(CH2CHCH2)(CO)3* → Ir(CH2CHCH2)(CO)3(g)", "rev-vdW-DF2": [3.91, 3.91, -20.9, -13.8, -8.8], "r²SCAN+rVV10": [4.57, 4.57, -27.9, -19.6, -13.7], "optB88-vdW": [3.78, 3.78, -19.6, -12.7, -7.8], "RPBE": [1.8, 1.8, 1.6, 4.8, 7.0], "log10_prefactor": 20.6}], "HI*": [{"step": "HI* → H* + I*, with no saddle by assumption", "values": "as above"}, {"step": "HI* → HI(g)", "values": "as above"}], "H2*": [{"step": "H2* → H2(g)", "values": "as above"}, {"step": "H2* → 2 H*", "values": "as above"}], "CH2CHCH2*": [{"step": "CH2CHCH2* → CH2CCH2* + H*", "values": "as above"}, {"step": "CH2CHCH2* → CH2CHCH* + H*", "rev-vdW-DF2": [-0.1, 0.47, 8.6, 9.2, 9.7], "r²SCAN+rVV10": [-0.18, 0.43, 9.0, 9.6, 10.0], "optB88-vdW": [-0.02, 0.59, 7.3, 8.2, 8.8], "RPBE": [-0.01, 0.57, 7.5, 8.3, 8.9], "bonds_at_the_saddle": "C–H 1.47 Å", "log10_prefactor": 13.3}], "CO*": [{"step": "CO* → CO(g)", "values": "as above"}, {"step": "CO* → C* + O*", "rev-vdW-DF2": [1.25, 3.12, -20.5, -14.8, -10.8], "r²SCAN+rVV10": [1.18, 3.24, -21.8, -15.9, -11.8], "optB88-vdW": [1.36, 3.23, -21.7, -15.8, -11.7], "RPBE": [1.66, 3.49, -24.5, -18.1, -13.6], "bonds_at_the_saddle": "C–O 1.82 Å", "log10_prefactor": 12.6}]}, "the_precursor_alone": {"about": "One dose and purge of the precursor on the clean face at 400 °C, in rev-vdW-DF2's simulation.", "gases_given_off_less_taken_up_per_nm2": {"CO(g)": 3800, "C2H2(g)": 1600, "Ir(CH2CHCH2)(CO)3(g)": -1300, "H2(g)": 1200, "CH2CCH2(g)": 240, "C2H4(g)": 0.15}, "left_on_each_nm2": {"C*": 0.86, "C2*": 0.42, "CHC*": 0.088}, "one_of_its_routes": "Ir(CH2CHCH2)(CO)3(g) → Ir(s) + 3/2 C2H2(g) + 3 CO(g) + H2(g)", "steps": [{"step": "Ir(CH2CHCH2)(CO)3(g) → Ir(CH2CHCH2)(CO)3*", "values": "as above"}, {"step": "Ir(CH2CHCH2)(CO)3* → Ir(CH2CHCH2)(CO)2* + CO*, with no saddle by assumption", "note": "Many starts of Ir(CH2CHCH2)(CO)3* fell apart as they relaxed on the learned potential PET-MAD, so the simulation lets it split and rejoin with no saddle, beside any path that has one. DFT didn't test that.", "reaction_energy_eV": {"rev-vdW-DF2": -0.74, "r²SCAN+rVV10": -0.82, "optB88-vdW": -0.81, "RPBE": -1.06}}, {"step": "Ir(CH2CHCH2)(CO)2* → Ir(CH2CHCH2)(CO)* + CO*", "rev-vdW-DF2": [-0.3, 0.28, 10.2, 10.7, 11.1], "r²SCAN+rVV10": [-0.33, 0.27, 10.3, 10.8, 11.1], "optB88-vdW": [-0.31, 0.24, 10.5, 11.0, 11.3], "RPBE": [-0.46, 0.19, 11.1, 11.5, 11.7], "bonds_at_the_saddle": "Ir–C 3.12 Å", "log10_prefactor": 13.2}, {"step": "Ir(CH2CHCH2)(CO)* → Ir(CH2CHCH2)* + CO*", "rev-vdW-DF2": [-0.16, 0.22, 10.5, 10.9, 11.2], "r²SCAN+rVV10": [-0.19, 0.19, 10.8, 11.2, 11.4], "optB88-vdW": [-0.18, 0.19, 10.7, 11.1, 11.3], "RPBE": [-0.32, 0.18, 10.9, 11.2, 11.4], "bonds_at_the_saddle": "Ir–C 2.68 Å", "log10_prefactor": 12.8}, {"step": "Ir(CH2CHCH2)* → Ir(CH2CHCH)* + H*", "rev-vdW-DF2": [0.27, 0.88, 4.0, 5.5, 6.5], "r²SCAN+rVV10": [0.2, 0.84, 4.5, 5.8, 6.8], "optB88-vdW": [0.33, 0.98, 3.0, 4.6, 5.7], "RPBE": [0.59, 1.18, 0.8, 2.8, 4.2], "bonds_at_the_saddle": "C–H 1.45 Å", "log10_prefactor": 13.2}, {"step": "Ir(CH2CHCH)* → Ir* + CH2CHCH*", "rev-vdW-DF2": [0.17, 0.84, 3.4, 4.9, 6.0], "r²SCAN+rVV10": [0.16, 0.88, 3.0, 4.6, 5.7], "optB88-vdW": [0.22, 0.88, 3.0, 4.6, 5.7], "RPBE": [0.46, 1.17, 0.0, 2.1, 3.6], "bonds_at_the_saddle": "Ir–C 2.78 Å", "log10_prefactor": 12.3}, {"step": "CH2CHCH* → CH2CHC* + H*", "values": "as above"}, {"step": "CH2CHC* → CHCHC* + H*", "values": "as above"}, {"step": "CHCHC* → CHC* + CH*", "rev-vdW-DF2": [0.0, 1.27, 0.6, 2.9, 4.5], "r²SCAN+rVV10": [-0.08, 1.32, 0.2, 2.5, 4.1], "optB88-vdW": [0.05, 1.3, 0.4, 2.7, 4.3], "RPBE": [0.01, 1.29, 0.5, 2.8, 4.4], "bonds_at_the_saddle": "C–C 2.00 Å", "log10_prefactor": 14.1}, {"step": "CHC* + H* → C2H2*", "rev-vdW-DF2": [-0.56, 0.78, 5.0, 6.4, 7.4], "r²SCAN+rVV10": [-0.46, 0.82, 4.5, 6.0, 7.1], "optB88-vdW": [-0.61, 0.83, 4.4, 5.9, 7.0], "RPBE": [-0.61, 0.81, 4.7, 6.1, 7.1], "bonds_at_the_saddle": "C–H 1.48 Å", "log10_prefactor": 13.2}, {"step": "CO* → CO(g)", "times": "3", "values": "as above"}, {"step": "2 CH* → C2H2*", "times": "1/2", "rev-vdW-DF2": [0.63, 1.26, -0.6, 1.8, 3.5], "r²SCAN+rVV10": [0.71, 1.31, -1.2, 1.3, 3.0], "optB88-vdW": [0.56, 1.23, -0.3, 2.0, 3.6], "RPBE": [0.58, 1.23, -0.3, 2.0, 3.6], "bonds_at_the_saddle": "C–C 2.33 Å", "log10_prefactor": 12.9}, {"step": "C2H2* → C2H2(g)", "times": "3/2", "rev-vdW-DF2": [3.06, 3.06, -14.7, -9.2, -5.3], "r²SCAN+rVV10": [3.38, 3.38, -18.1, -12.0, -7.7], "optB88-vdW": [2.89, 2.89, -13.0, -7.7, -4.0], "RPBE": [2.31, 2.31, -6.8, -2.6, 0.3], "log10_prefactor": 17.7}, {"step": "2 H* → H2*", "values": "as above"}, {"step": "H2* → H2(g)", "values": "as above"}, {"step": "Ir* → Ir(s)", "values": "as above"}]}, "by_thermodynamics": {"Ir(CH2CHCH2)(CO)3": {"reaction": "Ir(CH2CHCH2)(CO)3(g) → Ir(s) + 13/4 C(s) + 3/2 CO2(g) + 5/4 CH4(g)", "electronic energy, and free energy at 200, 300 and 400 °C with each gas at 1 bar, in eV": {"rev-vdW-DF2": [-3.53, -4.22, -4.36, -4.49], "r²SCAN+rVV10": [-3.64, -4.33, -4.47, -4.6], "optB88-vdW": [-3.45, -4.14, -4.28, -4.41], "RPBE": [-2.73, -3.43, -3.56, -3.69]}}, "HI": "none", "H2": "none"}, "decomposition_in_the_gas": {"method": "Single points in Gaussian bases in our DFT code, on PBE0-D3(BJ) structures, for the single steps that a search with the learned potential OrbMol-v2 found likeliest. Saddles have transition-state theory's rates, and bonds that break without one a ceiling, from rejoining at every collision. Surfaces, chains and routes of several steps aren't counted, and can be far faster. Against 5 measured rates of silanes' and aluminium alkyls' eliminations at high pressure, the rates were off by a mean factor of 18.1 in ωB97M-V, 19.8 in PBE0-D3(BJ) and 86.0 in r²SCAN-D4. So ωB97M-V missed our pass mark (tenfold, with differences under 50% off and 85% right in sign). No transition metal's rate was checked, nor the slowing at low pressure. These rates aren't in the simulation.", "Ir(CH2CHCH2)(CO)3": {"fastest_at_400_°C": "Ir(CH2CHCH2)(CO)3 → Ir(CH2CHCH2)(CO)2 + CO", "log10 of a ceiling on the calculated channels' forward rate per second at 200, 300 and 400 °C": {"ωB97M-V": [6.3, 6.6, 6.7], "PBE0-D3(BJ)": [5.6, 6.2, 6.6], "r²SCAN-D4": [5.3, 6.1, 6.5], "ωB97M(2)": [5.9, 6.4, 6.7], "CCSD(T)": [6.3, 6.7, 6.7]}}, "HI": {"fastest_at_400_°C": "HI → H + I", "log10 of a ceiling on the calculated channels' forward rate per second at 200, 300 and 400 °C": {"ωB97M-V": [-24.1, -18.8, -15.0], "PBE0-D3(BJ)": [-24.3, -18.9, -15.1], "r²SCAN-D4": [-24.6, -19.2, -15.3], "ωB97M(2)": [-24.9, -19.4, -15.6], "CCSD(T)": [-25.1, -19.6, -15.7]}}, "H2": {"fastest_at_400_°C": "H2 → 2 H", "log10 of a ceiling on the calculated channels' forward rate per second at 200, 300 and 400 °C": {"ωB97M-V": [-39.8, -31.6, -25.8], "PBE0-D3(BJ)": [-38.0, -30.1, -24.5], "r²SCAN-D4": [-39.4, -31.3, -25.6], "ωB97M(2)": [-39.8, -31.6, -25.8], "CCSD(T)": [-40.2, -31.9, -26.1]}}}}, "simulated_growth": {"about": "Simulated every 25 °C. Growth is the metal's atoms a nm² in the last cycle, and counts from 0.15. It's unlimited, as in chemical vapour deposition, if it's over 30 or if a dose of the precursor by itself still deposits over a quarter as much after 200 to 1,900 s of it, on the shared steps, which lack any traps or routes that this cycle's add. That deposit may then still be changing, by tenfold or more. What one reactant deposits otherwise is named at about that share, and etching is a net loss of the metal. Such rates assume an endless supply of gas. Self-limited growth needn't be saturated, since the cycle may clear the residues that stop a reactant by itself. A window is where growth is self-limited, the metal's share of the deposit is within 9 at.% of the film's, the precursor doesn't go on depositing with its residues, and no foreign solid is named. One is named only if it's favoured at the end of every dose (in unlimited growth, of the precursor's), among the elements and the incomplete set of compounds, nearly all binary, that were calculated. The face also has to hold over one atom a nm² of each of its foreign elements, even if only in whole ligands, so a solid may be favoured within a window too. Of several, the one that gains most for each of its atoms is named, though another may be more stable. The precursor's part of a deposit is its metal, and that co-reactant's is all the rest. A rise from one length to the next is steep if each usual dose's length adds over 0.15 atoms a nm², and over a quarter of the usual growth. Growth doesn't count as self-limited where that part passes 45 atoms a nm² (80 for the precursor on a metal, with a co-reactant of Si or B, or with one of Al or Zn where the precursor alone deposits under 0.15) with or after a steep rise, even if it then levels off. Where the hundredfold dose gave under 45, but over 13.5 and over 22.5 times the usual growth, a dose 1,000 times as long was run too, which counts only if its own rise is steep. All those runs start from the clean face, which a longer dose can poison sooner, so a rise can be missed. The amounts are given up to 400 °C, and not for the further runs. All four functionals put every checked deposition from a halide, a carbonyl or RuO4 too far uphill, by about half of its enthalpy's mean size, so a lack of growth, or etching, may be false even where they agree.", "doubt": "The precursor's carbon has no sink in the model's main runs, so any that stays shuts the face, and limits the growth by assumption. A lack of deposition by the precursor alone, or a window's upper end, is therefore no sign that it's stable. In the other limit, if its carbon can also become graphite with no barrier, which may be too easy, the precursor alone first goes on depositing at 75 °C in rev-vdW-DF2. Only thresholds tell the two apart, so it may still rise in step with the dose. Whether rev-vdW-DF2 has a window rests on which adsorbates are assumed to crowd each other.", "rev-vdW-DF2": {"outcomes": {"50 °C": "no growth of Ir", "75 to 175 °C": "unlimited growth, with solid C favoured", "200 to 250 °C": "self-limited growth, with solid C favoured", "275 to 650 °C": "unlimited growth, with solid C favoured"}, "°C": [200, 250, 350, 400], "Ir in a cycle": [1300], "Ir from the precursor alone, with no sink for its carbon": [140, 1300], "Ir from the precursor alone, if its residues can form solids, and its carbon graphite, with no barrier": [1400], "atoms a nm² in a cycle with longer doses of Ir(CH2CHCH2)(CO)3": {"250 °C": {"times as long": [10], "Ir": [11, 60]}}, "C left in broken ligands by its first dose": [11, 10], "at_50_°C_where_the_cycles_give_no_growth": {"most_limiting_step": "Ir(CO)* → Ir* + CO*, in the dose and purge of H2. Its barrier on the bare face is 0.48 eV. Made ten times faster both ways, it raises the growth a few cycles later from 0.0069 to 0.029, the most of 2 tried that pile up no residue. Over the last 20 of 200 more cycles the mean growth is 0.019 with that haste, and 0.0076 without. It makes a bare adatom, which real growth may not need."}}, "r²SCAN+rVV10": {"outcomes": {"50 to 100 °C": "no growth of Ir", "125 to 250 °C": "unlimited growth, with solid C favoured", "275 to 300 °C": "self-limited growth", "325 to 650 °C": "unlimited growth, with solid C favoured"}, "°C": [200, 250, 350, 400], "Ir in a cycle": [5.4, 110, 220], "Ir from the precursor alone, with no sink for its carbon": [5.4, 22, 210], "Ir from the precursor alone, if its residues can form solids, and its carbon graphite, with no barrier": [5.5, 110, 220], "atoms a nm² in a cycle with longer doses of Ir(CH2CHCH2)(CO)3": {"300 °C": {"times as long": [10], "Ir": [22]}}, "at_100_°C_where_the_cycles_give_no_growth": {"most_limiting_step": "CO* → CO(g), in the dose and purge of Ir(CH2CHCH2)(CO)3. Its barrier on the bare face is 2.43 eV. Made ten times faster both ways, it raises the growth a few cycles later from 0.13 to 1.9, the most of 10 tried that pile up no residue. Over the last 20 of 200 more cycles the mean growth is 1.9 with that haste, and 0.13 without."}}, "optB88-vdW": {"outcomes": {"50 °C": "no growth of Ir", "75 to 100 °C": "unlimited growth, with solid C favoured", "125 to 250 °C": "self-limited growth, with solid C favoured", "275 to 650 °C": "unlimited growth, with solid C favoured"}, "°C": [200, 250, 350, 400], "Ir in a cycle": [1400], "Ir from the precursor alone, with no sink for its carbon": [170, 1400], "Ir from the precursor alone, if its residues can form solids, and its carbon graphite, with no barrier": [1400], "atoms a nm² in a cycle with longer doses of Ir(CH2CHCH2)(CO)3": {"125 °C": {"times as long": [10], "Ir": [1.5]}, "150 °C": {"times as long": [10]}, "250 °C": {"times as long": [10], "Ir": [77]}}, "still_changing_in_the_last_cycle": "100 °C", "C left in broken ligands by its first dose": [11, 9.3], "at_50_°C_where_the_cycles_give_no_growth": {"most_limiting_step": "Ir(CO)* → Ir* + CO*, in the dose and purge of H2. Its barrier on the bare face is 0.52 eV. Made ten times faster both ways, it raises the growth a few cycles later from 0.025 to 0.072, the most of 6 tried that pile up no residue. Over the last 20 of 200 more cycles the mean growth is 0.062 with that haste, and 0.025 without. It makes a bare adatom, which real growth may not need."}}, "RPBE": {"outcomes": {"50 to 125 °C": "no growth of Ir", "150 °C": "no growth of Ir, with solid C favoured", "175 °C": "self-limited growth, with solid C favoured", "200 to 650 °C": "unlimited growth, with solid C favoured"}, "°C": [200, 250, 350, 400], "Ir in a cycle": [0, 0.022, 6.2, 41, 340, 1900], "Ir from the precursor alone, with no sink for its carbon": [0, 0, 0.46, 5.9, 41, 340, 1900], "Ir from the precursor alone, if its residues can form solids, and its carbon graphite, with no barrier": [0, 0, 0.48, 6.0, 40, 360, 2300], "C left in broken ligands by its first dose": [0, 0.75, 5.5, 4.4, 4.0], "at_150_°C_where_the_cycles_give_no_growth": {"most_limiting_step": "Ir(CH2CHCH2)* → Ir(CH2CCH2)* + H*, in the dose and purge of H2. Its barrier on the bare face is 1.42 eV. Made ten times faster both ways, it raises the growth a few cycles later from 0.022 to 0.11, the most of 22 tried that pile up no residue. Over the last 20 of 200 more cycles the mean growth is 0.11 with that haste, and 0.022 without."}}, "rev-vdW-DF2, if every adsorbate crowds every other": {"50 to 75 °C": "no growth of Ir", "100 °C": "unlimited growth, with solid C favoured", "125 °C": "self-limited growth", "150 °C": "growth; the deposit rises steeply with a longer dose of Ir(CH2CHCH2)(CO)3, to several layers", "175 °C": "growth, with solid C favoured; the deposit rises steeply with a longer dose of Ir(CH2CHCH2)(CO)3, to several layers", "200 to 650 °C": "unlimited growth, with solid C favoured"}, "rev-vdW-DF2, if a metal atom can join or leave the film with one halogen, as at a kink": {"50 °C": "no growth of Ir", "75 to 175 °C": "unlimited growth, with solid C favoured", "200 to 250 °C": "self-limited growth, with solid C favoured", "275 to 650 °C": "unlimited growth, with solid C favoured"}}, "one_simulated_cycle": {"about": "Only the largest amounts are given.", "doses": [{"dose": "Ir(CH2CHCH2)(CO)3", "gases_given_off_less_taken_up": {"CO(g)": 19, "H2(g)": 7.0}, "left_after_its_purge": {"I*": 4.6, "CHCHC*": 4.2, "CH*": 0.12}}, {"dose": "HI", "gases_given_off_less_taken_up": {"HI(g)": -120000, "I2(g)": 62000, "H2(g)": 62000, "CH2CCH2(g)": 0.31, "CH4(g)": 0.046, "I(g)": 0.029}, "left_after_its_purge": {"CH*": 5.0}}, {"dose": "H2", "gases_given_off_less_taken_up": {"H2(g)": -9.4, "CH4(g)": 5.3, "HI(g)": 2.2, "C2H4(g)": 0.15}, "left_after_its_purge": {"I*": 4.6, "C*": 0.83}}]}, "simulated_window_up_to_400_°C": {"rev-vdW-DF2": "none", "optB88-vdW": "none", "RPBE": "none", "rev-vdW-DF2, if a metal atom can join or leave the film with one halogen, as at a kink": "none", "self-limited growth, without the window's other conditions": {"rev-vdW-DF2": "200 to 250 °C", "optB88-vdW": "125 to 250 °C", "RPBE": "175 °C"}}}